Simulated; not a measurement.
{"formula": "C7H12N6", "space_group": "P-1", "property": "effective masses", "method": {"name": "r²SCAN+rVV10 without spin–orbit coupling or phonons, as the bare bands' conductivity masses, averaged over each edge's carriers at 300 K", "program": "The DFT code and BoltzTraP2 26.3.1"}, "notes": ["A carrier's mass is the harmonic mean over directions.", "The distance to the next band is the least at one k-point, among the states within 0.1 eV of the edge.", "Values are capped at 50 mₑ. A heavier mass is only rough, and the interpolation's noise can make it far too light.", "Coordinates of k are in the reciprocal axes of the conventional cell.", "The remaining notes are on the crystal's structure and ground state.", "In a crystal of molecules, the gap in r²SCAN+rVV10 was typically 35 to 45% narrower than by G₀W₀ in our tests."], "values": {"electron_mass_mₑ": 8.0, "electron_masses_by_direction_mₑ": {"at 7° from b": 3.7, "at 8° from the normal to the bc plane": 10, "normal to the ab plane": "over 50"}, "electron_density_of_states_mass_mₑ": 8.5, "effective_density_of_conduction_states_at_300_K_per_cm3": 6.2e+20, "conduction_bottom_at": "Γ", "distance_to_the_next_conduction_band_eV": 0.16, "hole_mass_mₑ": 5.0, "hole_masses_by_direction_mₑ": {"at 16° from c": 2.8, "at 19° from the normal to the ac plane": 5.2, "at 23° from a": 19}, "hole_density_of_states_mass_mₑ": 5.5, "effective_density_of_valence_states_at_300_K_per_cm3": 3.2e+20, "valence_top_at": "zone-boundary point k = (0, 0.5, 0)", "distance_to_the_next_valence_band_eV": 0.11}, "structure": {"cell": {"a": 6.787, "b": 7.487, "c": 8.459, "alpha": 66.14, "beta": 86.87, "gamma": 87.77}, "sites": [["C", "2i", 0.0301, 0.2789, 0.3346], ["C", "2i", 0.0756, 0.2124, 0.5101], ["C", "2i", 0.1518, 0.6227, 0.7074], ["C", "2i", 0.1533, 0.2423, 0.2018], ["C", "2i", 0.2188, 0.6627, 0.4297], ["C", "2i", 0.2575, 0.0971, 0.5854], ["C", "2i", 0.3737, 0.2422, 0.1994], ["H", "2i", 0.0932, 0.1833, 0.8634], ["H", "2i", 0.1963, 0.5683, 0.8404], ["H", "2i", 0.2041, 0.64, 0.1138], ["H", "2i", 0.2234, 1.0018, 0.7203], ["H", "2i", 0.2691, 0.855, 0.0931], ["H", "2i", 0.3124, 0.009, 0.5163], ["H", "2i", 0.3102, 0.2213, 0.9363], ["H", "2i", 0.3756, 0.1947, 0.5816], ["H", "2i", 0.4337, 0.3414, 0.0726], ["H", "2i", 0.4299, 0.2856, 0.2958], ["H", "2i", 0.4351, 0.0978, 0.2179], ["H", "2i", 0.4775, 0.5616, 0.3513], ["N", "2i", 0.0475, 0.7559, 0.3747], ["N", "2i", 0.0613, 0.2096, 0.0865], ["N", "2i", 0.1727, 0.1631, 0.9683], ["N", "2i", 0.2771, 0.5925, 0.5946], ["N", "2i", 0.3169, 0.7124, 0.1353], ["N", "2i", 0.3489, 0.6398, 0.3125]], "relaxed_in": "r²SCAN+rVV10", "starting_structure": "a measured one from the Crystallography Open Database"}, "ground_state": {"method": "r²SCAN+rVV10", "program": "dft", "energy_above_hull_meV_per_atom": 202, "magnetic_order": "none"}, "notes_on_the_results": {"notes": ["Electrons, whose edge lies at Γ: 3.72 mₑ at 7° from b, 10.3 at 8° from the normal to the bc plane and 110 normal to the ab plane, with a harmonic mean of 8.00. Their density-of-states mass, with all bands and valleys, is 8.50 mₑ. At the edge's own wavevector, the next band lies 0.29 eV higher. Among the states within 0.1 eV of the edge, that vertical distance falls to about 0.16 eV.", "The remaining notes are on the crystal's structure and ground state.", "Its volume ends 8% smaller than in the measured structure from which it began. The calculation leaves out thermal and zero-point expansion."], "on_the_method": {"known_error": "We have no test on crystals of molecules or on bands as narrow as its electrons' and holes', whose masses depend strongly on the functional, and whose real carriers often hop as small polarons."}}, "run_times": {"this_property": ["r²SCAN+rVV10 single point with band energies, 4 runs (50 atoms, 30 k-points): from 14 s (bands at 74 k-points) to 29 s (bands at 305 k-points) on 16 vCPUs (AMD EPYC), summing to 82 s.", "BoltzTraP2, band interpolation and Boltzmann transport (50 atoms, 4 bands, 339 irreducible k-points): 3 s on 4 vCPUs (AMD EPYC).", "Together these used 22 vCPU-minutes."]}}